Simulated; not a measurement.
{"formula": "Cs2CoBr4", "space_group": "P2_1/m", "property": "magnetic ground state among collinear orders", "method": {"name": "r²SCAN+U+rVV10 (U = 2.3 eV on Co)", "program": "dft", "known_error": "On oxides and halides with a U in our tests, it told rightly whether a magnet has a net moment or is an antiferromagnet in 158 of 184, missed measured ordered moments by 0.3 μB on average, and gave an order to 10 of 11 that really have none. Its competing phases and elements may have used any of our builds. Put on one zero, their energies agreed within 0.13 meV per atom in nine of ten, but about one magnetic run in fifty ended in another state."}, "notes": ["The moments are spins alone, and a site's is that within a sphere whose radius is about 0.4 of its atom's shortest bond.", "A label such as Br1 counts that element's sites, in the structure's order.", "In our tests on five chlorides and bromides, the gap in r²SCAN with a U was up to 1.5 eV too narrow."], "caution": "Some of these results are doubtful; see the notes after them.", "structure": {"cell": {"a": 7.17, "b": 7.525, "c": 10.252, "beta": 110.59}, "sites": [["Cs", "2e", 0.159, 0.25, 0.3979], ["Cs", "2e", 0.3026, 0.25, 0.9706], ["Co", "2e", 0.6721, 0.25, 0.7712], ["Br", "2e", 0.8363, 0.25, 0.0252], ["Br", "2e", 0.9041, 0.25, 0.6493], ["Br", "4f", 0.4582, -0.0057, 0.7086]], "relaxed_in": "r²SCAN+U+rVV10 (U = 2.3 eV on Co)", "starting_structure": "a calculated one from the Alexandria database"}, "values": {"magnetic_order": "antiferromagnetic", "kind_of_order_is_decided_in_this_method": true, "net_moment_μB_per_formula_unit": 0.0, "site_moments_μB": {"Co": [2.59, -2.59], "Br1": [0.04, -0.04], "Br2": [0.04, -0.04], "Br3": [0.04, -0.04]}, "list_of_orders": [{"order": "the ground state's order (spins opposed in half of the Co–Co pairs at 6.44 Å, half at 6.54 Å, half at 7.10 Å and all at 7.17 Å)", "energy_meV_per_magnetic_atom": -1.5}, {"order": "spins opposed in half of the Co–Co pairs at 6.44 Å, half at 6.54 Å, half at 7.10 Å and none at 7.17 Å", "energy_meV_per_magnetic_atom": -1.4}, {"order": "spins opposed in all of the Co–Co pairs at 6.44 Å, none at 6.54 Å, all at 7.10 Å and all at 7.17 Å", "energy_meV_per_magnetic_atom": -0.5}, {"order": "spins opposed in all of the Co–Co pairs at 6.44 Å, all at 6.54 Å, all at 7.10 Å and none at 7.17 Å", "energy_meV_per_magnetic_atom": -0.5}, {"order": "parallel spins", "energy_meV_per_magnetic_atom": 0}]}, "ground_state": {"method": "r²SCAN+U+rVV10", "program": "dft", "energy_above_hull_meV_per_atom": 6}, "notes_on_the_results": {"notes": ["By their coarse meshes of k-points, the list's energies can be several meV off.", "The crystal lies 6 meV per atom above another structure of this formula, one from the Materials Project in space group Pnma.", "Spins are opposed in half of the Co–Co pairs at 6.44 Å and in half at 6.54 Å. The spins form (111) layers 1.6 to 2.5 Å apart, two up and two down. With its spins parallel, the net moment is 3.00 μB per formula unit, which counts the spin outside the spheres too.", "This is the lowest state found from 16 collinear starts. The list's distances and energies, per Co, are from rougher runs with fewer k-points, on the structure relaxed from parallel spins. With the full k-points, and relaxed only where that promised a gain, this state lies 1.5 meV per Co below parallel spins. Relaxing this order promised next to no gain, so its structure is the one to which the parallel start relaxed. The list leaves out further states, from −0.4 up.", "The electrons with a U may settle in several states, and this is the lowest that a search found in this cell."]}}